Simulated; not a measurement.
{"formula": "Rb2MgSiS4", "space_group": "Fddd", "property": "effective masses", "method": {"name": "r²SCAN+rVV10 without spin–orbit coupling or phonons, as the bare bands' conductivity masses, averaged over each edge's carriers at 300 K", "program": "The DFT code and BoltzTraP2 26.3.1", "known_error": "In our tests against HSE06 with spin–orbit coupling, r²SCAN's mean masses were 8% off for the electrons of 12 semiconductors and 13% off for the holes of nine, which were mostly too light."}, "notes": ["A carrier's mass is the harmonic mean over directions.", "The distance to the next band is the least at one k-point, among the states within 0.1 eV of the edge.", "The remaining notes are on the crystal's structure and ground state.", "The gap in r²SCAN+rVV10 is typically 20 to 30% too narrow, by our tests."], "values": {"electron_mass_mₑ": 0.35, "electron_masses_by_direction_mₑ": {"along a": 0.32, "along b": 0.36, "along c": 0.4}, "electron_density_of_states_mass_mₑ": 0.35, "effective_density_of_conduction_states_at_300_K_per_cm3": 5.2e+18, "conduction_bottom_at": "Γ", "distance_to_the_next_conduction_band_eV": 0.47, "hole_mass_mₑ": 1.8, "hole_masses_by_direction_mₑ": {"along b": 1.2, "along a": 1.3, "along c": 10}, "hole_density_of_states_mass_mₑ": 2.5, "effective_density_of_valence_states_at_300_K_per_cm3": 9.8e+19, "valence_top_at": "Γ", "distance_to_the_next_valence_band_eV": 0.0}, "structure": {"origin_choice": 2, "cell": {"a": 5.804, "b": 13.172, "c": 23.694}, "sites": [["Rb", "16g", 0.125, 0.125, 0.303], ["Mg", "8a", 0.125, 0.125, 0.125], ["Si", "8b", 0.125, 0.125, 0.625], ["S", "32h", 0.0904, 0.2803, 0.824]], "relaxed_in": "r²SCAN+rVV10", "starting_structure": "a calculated one from the Alexandria database"}, "ground_state": {"method": "r²SCAN+rVV10", "program": "dft", "energy_above_hull_meV_per_atom": 58, "magnetic_order": "none"}, "run_times": {"this_property": ["r²SCAN+rVV10 single point with band energies, 6 runs (16 atoms, 20 k-points): from 5 s (bands at 101 k-points) to 28 s (bands at 320 k-points) on 16 vCPUs, summing to 75 s.", "BoltzTraP2, band interpolation and Boltzmann transport (16 atoms, 6 bands, 330 irreducible k-points): 9 s on 4 vCPUs (Intel Xeon).", "Together these used 21 vCPU-minutes."]}}